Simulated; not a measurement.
{"formula": "K4Ru2OCl10", "space_group": "I4/mmm", "property": "point defect", "of": {"defect": "Cl vacancy", "site": ["Cl", "4e", 0, 0, 0.2436]}, "method": {"name": "DD-RSH-CAM supercell at one k-point, with the atoms held where r²SCAN+rVV10 left them after a search in PBEsol, and corrected for its size", "program": "VASP 6.6.1, with our DFT code for the band gap and the permittivities, and pydefect 0.10.1 for the correction", "known_error": "Seven anion vacancies' levels were 0.2 eV from measured ones on average."}, "notes": ["Charges from +3 to −1 were calculated, in a supercell of 51 atoms whose images lie 9.8 Å apart. There, at one mean-value k-point, away from Γ, VASP relaxed eleven defect structures with PBEsol, and then, with r²SCAN+rVV10, the best at each charge that the defect held. A relaxation stops, often at its first step in the second functional, once it is predicted to gain under 4 meV more in the first or 8 meV in the second, and that gain is counted. One that runs out of steps may have up to 50 meV left. The size correction (after Kumagai and Oba) uses a static permittivity of 6.5 to 8.0 by axis. Of two sites it is on the one that is lowest at a charge of +1, by 0.00 eV in PBEsol. Its other charges were started only there, and on another site its levels may differ.", "VASP then ran DD-RSH-CAM on four of the defect's structures and on the perfect cell, with the atoms held. Those are the states that were stable in r²SCAN or might become so, and the hybrid hasn't tested any other charge. The valence-band top is the perfect cell's highest level, moved by r²SCAN's step from its k-point to the true top, and the gap of 2.4 eV is DD-RSH-CAM's by our DFT code. DD-RSH-CAM's share of exact exchange falls from 100% at short range to 26% at long range, which is the inverse of the crystal's electronic permittivity, and is half way between at 0.4 Å. Where a band edge is made of d levels whose shell isn't full, DD-RSH-CAM's gap can be far too wide: by 1 to 3 eV in the monoxides from MnO to NiO (Liu et al., 2020, J. Phys.: Condens. Matter 32, 015502). In our tests it is 0.7 eV too wide in TiO₂, whose shell is empty, and in LiCoO₂, whose cobalt has no moment, it is 6.5 eV where HSE06 gives 4.2."], "caution": "Some of these results are doubtful; see the notes after them.", "values": {"host_band_gap_eV": 2.39, "stable_charges": null, "transition_levels": [{"charges": "+2/0", "above_valence_band_eV": null, "below_conduction_band_eV": null}]}, "structure": {"cell": {"a": 7.055, "c": 16.827}, "sites": [["K", "4c", 0, 0.5, 0], ["K", "4d", 0, 0.5, 0.25], ["Ru", "4e", 0, 0, 0.1059], ["O", "2a", 0, 0, 0], ["Cl", "4e", 0, 0, 0.2436], ["Cl", "16m", 0.2381, 0.2381, 0.114]], "relaxed_in": "r²SCAN+rVV10", "starting_structure": "a calculated one from the Materials Project"}, "ground_state": {"method": "r²SCAN+rVV10", "program": "our DFT code", "energy_above_hull_meV_per_atom": 0, "magnetic_order": "none"}, "notes_on_the_results": {"notes": ["The study in r²SCAN has these doubts. At a charge of +2, but for the move of the valence-band top to HSE06's, holes are bound hardly more deeply than in the perfect crystal, if at all, and may lie on the host. So that charge isn't counted. Whether a charge more positive than +1 is stable isn't known, since that turns on an energy that this method can't give. The hybrid ran only on its structures, so a level beside a charge of +2 isn't settled here either.", "As the Fermi level rises through the gap, the defect's charge seems to go from +2 to 0. (+2/0) isn't settled: at a charge of +1, a further electron may well be held like the one before it, but this method can't show by how much. Whatever that state's energy, the charges +2 and 0 cross 1.34 eV above the valence-band top and 1.05 eV below the conduction-band bottom. The charge of 0 may not be stable at all, since the state at a charge of +1 may lie lower. No negative state was found to be stable in the gap.", "Counting from the valence-band top, the study from r²SCAN+rVV10's energies, in HSE06's gap of 1.6 eV, has (+2/+1) at 0.98 eV; (+1/0) not settled. That puts (+2/+1) 0.58 eV below HSE06's conduction-band bottom. Not all of that study's levels are settled.", "At a charge of +2, with one unpaired electron and 91% of the atoms' spin on six Ru, its nearest Ru (at first 2.32 Å away) moves about 0.1 Å outwards. At a charge of 0, with one unpaired electron and 90% of the atoms' spin on six Ru, its nearest Ru (at first 2.32 Å away) moves about 0.05 Å outwards.", "At a charge of 0, DD-RSH-CAM leaves a force of 2.9 eV/Å, net of any in the perfect cell, on an atom, so that state might gain up to some tenths of an eV by relaxing.", "At a charge of +2 and 0 the host's own atoms have taken moments in the hybrid, which the runs without spin lack. That can make it far too stable, so these levels and energies can't be trusted. This method has missed carriers that trap themselves on low-spin Co in its oxides, so it may miss one on Ru here, and a level near a band edge may in truth be deeper. Not every starting structure settled in the search for a distortion that traps an electron at a charge of +1, so a lower state at a charge of 0 may have been missed.", "These further numbers aren't settled. By DD-RSH-CAM's own states, at +2, +1, 0 and −1, (+2/+1) lies 1.71 eV inside the conduction band.", "The remaining notes are on the crystal's structure and ground state.", "At its size, the gap in r²SCAN+rVV10 is typically 20 to 40% too narrow, by our tests, and can be under half the real one."]}, "run_times": {"this_property": ["Our DFT code, r²SCAN DFPT permittivity and Born charges with their ground state (17 atoms, 147 k-points, further k-points of its own for the field's response): 31 s on 16 vCPUs (AMD EPYC).", "Our DFT code, RPA@r²SCAN dielectric matrix at one q-point with its ground state (17 atoms, 4 k-points, 1,747 empty bands, 150 eV screening cutoff): 5.7 min on 16 vCPUs (Intel Xeon).", "Our DFT code, DD-RSH-CAM single point (17 atoms, 32 k-points): 58 s on 16 vCPUs (AMD EPYC).", "Our DFT code, DD-RSH-CAM's screened stand-in single point with band energies (17 atoms, 32 k-points, bands at 1 k-point): 92 s on 16 vCPUs (Intel Xeon).", "Our DFT code, r²SCAN single point, 2 runs (17 atoms): 10 s (32 k-points) and 21 s (147 k-points) on 4 vCPUs (AMD EPYC).", "Our DFT code, r²SCAN single point with band energies (17 atoms, 75 k-points, bands at 36 k-points): 9 s on 16 vCPUs (AMD EPYC).", "Our DFT code, r²SCAN single point with band energies (17 atoms, 75 k-points, bands at 14 k-points): 19 s on 4 vCPUs (AMD EPYC).", "Our DFT code, HSE06 single point with band energies (17 atoms, 32 k-points, bands at 1 k-point): 99 s on 16 vCPUs (AMD EPYC).", "Our DFT code, r²SCAN single point with band energies (17 atoms, 75 k-points, bands at 4 k-points): 17 s on 4 vCPUs (Intel Xeon).", "Our DFT code, r²SCAN DFPT Γ-point phonons, permittivity and Born charges with their ground state (17 atoms, 147 k-points, further k-points of its own for the field's response): 84 s on 16 vCPUs (AMD EPYC).", "pydefect, finite-size charge corrections, 24 runs: 2 to 4 s each on 4 vCPUs (AMD EPYC), summing to 69 s.", "Its runs, timed or not, include those on the perfect crystal, and the semilocal search for the defect's structures."]}}